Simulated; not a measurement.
{"material": "amorphous SiO₂/largely crystalline HfO₂ with an oxide layer of 50% Nb and 50% Sc", "family": "dipole layers between amorphous silica and largely crystalline hafnia", "design": {"dopant": "Sc", "codopant": "Nb", "share": 50}, "added_cations_1e14_per_cm2": {"Nb": 3.63, "Sc": 3.63}, "method": "Learned potentials made this structure. NEP89 quenched the two films, and PET-MAD relaxed them, and then, with every mass set to 25 u, melted the middle of the stack at 5000 K, held it at 3200 K for 4.5 ps, cooled it to 1400 K in 9 ps and then to 100 K, and relaxed it. r²SCAN at 500 eV (PAW, Γ point, dipole correction) then relaxed it for up to 12 steps, towards 0.12 eV/Å. Atoms tagged 0 stayed where the potentials put them, and those tagged 2 moved as one body. The undoped stacks' and crystalline oxides' values were calculated beforehand in the DFT code, with the same PAW files. A threshold shift is the vacuum step of a blank, which is the same stack with a layer of HfO₂, less this stack's.", "check_against_measurements": "This method missed its check: for six elements, differences between mean shifts were 0.32 V off, where 0.25 was allowed and predicting no change gives 0.44. That supports a large change's direction, and not its size. The other quantities are unchecked. No measured shift was compared for Nb. Measured with Sc alone, in other stacks: −0.05 V for a whole film of its oxide, with fixed charge taken out (Adachi et al., ECS Transactions 11(4), 157, 2007).", "limits": "There is no silicon channel, gate metal or fixed charge, and the layer was put at the interface by hand. The potentials have no explicit long-range electrostatics. PET-MAD's energies favour large dipoles more than r²SCAN's do, so it probably exaggerates differences between layers. The slab's free faces can set its gap. The melt's height is fixed by an assumed volume for each oxide, which the added thickness mostly repeats.", "note": "This is one small glass. Its step scatters from glass to glass by 0.6 to 1.2 V, depending on the layer, so only the mean of many is a prediction. A state's shares are as the DFT code divides it among the atoms, and another division would give other shares.", "zero_of_the_shifts": "The blank only adds HfO₂ to HfO₂, which should shift nothing, yet its vacuum step lies 0.26 ± 0.05 V from that of the stack with no layer, for an unknown cause. So the zero of these shifts is unsure by about that much, and those from the blank were mostly more negative than the measured ones. This layer's mean shift is negative from the blank and positive from the stack with no layer, so the calculation doesn't show which way it moves a threshold.", "threshold_shift_of_all_cells_V": {"mean": -0.1, "standard_error": 0.065, "cells": 128, "mean_from_the_stack_with_no_layer": 0.164}, "r2SCAN": {"vacuum_step_hafnia_less_silica_eV": -1.92, "slab_gap_eV": 3.293, "highest_filled_state_shares": {"O": 0.94, "Si": 0.03, "Hf": 0.0, "Sc": 0.02, "Nb": 0.01}, "lowest_empty_state_shares": {"O": 0.31, "Si": 0.0, "Hf": 0.06, "Sc": 0.08, "Nb": 0.55}, "threshold_shift_V": 0.97, "largest_force_left_eV_per_angstrom": 0.082, "dopants": {"Nb": {"effective_coordination_number": 4.65, "oxygen_bond_angstrom": 1.915, "share_of_its_oxygens_on_Si": 0.26, "share_of_its_oxygens_on_Hf": 0.63}, "Sc": {"effective_coordination_number": 4.68, "oxygen_bond_angstrom": 2.07, "share_of_its_oxygens_on_Si": 0.42, "share_of_its_oxygens_on_Hf": 0.58}}, "Si_O_Si_bridges": 40, "oxygens_on_one_Si": 16, "O_O_bonds": 0}, "structure_from_the_learned_potentials": {"cell_angstrom": [10.5, 10.5, 29.0], "elements": "O O O O Si O O Si O O O Si O O Si O O Si O O O O O O O O O O Si O Si O Si O O Si O Si O O O O Si O Si O O Si O O Si Si Si O O Si O O O O O Si Si O Si Si O Si Si Si O O O O O O O O O O Hf Hf Hf Hf Hf O Hf O O Hf Hf O O O O O O O O Hf O O O Hf Hf O Hf O O Hf Hf O Hf O O Hf O O O O O O Hf O O Hf Hf Hf O O Hf Hf Hf O Hf O O O O O O O O O O O O Sc O O Sc O Nb O O O O Sc Nb Nb O O O O O O Sc Nb", "tags": "010000101011000010001100101101100111011101101010101010001111111000110110212121212221211122121222221122121221111222212111122112112111222211111221111111111111111111111111", "positions_angstrom": [[1.927, 1.31, 7.563], [6.5, 8.869, 12.148], [3.949, 4.829, 5.792], [0.362, 1.265, 5.442], [1.901, 1.433, 5.93], [4.692, 8.739, 5.308], [6.338, 7.414, 14.83], [2.369, 4.428, 5.922], [1.581, 3.551, 11.89], [0.579, 6.617, 7.365], [0.399, 6.34, 11.76], [7.422, 3.519, 14.443], [9.398, 4.539, 7.143], [5.057, 4.369, 7.992], [8.849, 8.543, 5.987], [2.846, 0.21, 5.415], [0.767, 9.745, 12.035], [0.757, 1.27, 8.679], [10.086, 7.746, 5.266], [2.122, 8.178, 5.786], [8.762, 10.072, 11.849], [5.129, 3.736, 16.538], [7.41, 8.107, 5.354], [7.438, 3.297, 8.368], [6.056, 4.337, 10.56], [5.612, 6.641, 6.601], [4.76, 7.826, 9.392], [2.373, 8.434, 10.312], [5.364, 5.053, 6.561], [3.04, 5.867, 10.321], [5.669, 4.494, 12.139], [6.166, 9.104, 7.426], [8.04, 3.655, 6.891], [6.564, 3.504, 13.066], [0.344, 5.215, 9.439], [8.875, 8.088, 9.201], [9.86, 1.13, 7.875], [10.055, 0.268, 12.454], [4.074, 1.42, 11.693], [0.546, 2.594, 9.594], [2.357, 2.89, 5.368], [7.654, 9.035, 9.768], [3.749, 4.59, 16.855], [6.804, 4.389, 6.08], [0.219, 3.056, 11.112], [1.598, 4.3, 7.377], [4.842, 10.305, 9.656], [5.981, 8.136, 6.118], [6.636, 0.768, 11.086], [1.528, 5.65, 5.167], [5.133, 1.113, 10.531], [9.491, 1.085, 6.287], [5.983, 3.614, 9.098], [8.904, 10.156, 5.836], [3.611, 9.394, 7.614], [0.962, 7.053, 5.848], [8.955, 8.011, 14.572], [10.282, 8.615, 9.761], [8.745, 6.613, 9.95], [1.24, 0.162, 9.701], [1.404, 5.272, 14.311], [7.366, 9.835, 11.155], [3.584, 7.363, 10.426], [8.875, 8.168, 7.561], [4.966, 9.235, 8.504], [0.256, 5.11, 7.881], [6.098, 6.005, 12.544], [9.923, 5.694, 10.673], [3.306, 9.262, 6.014], [1.052, 9.281, 10.48], [5.212, 2.246, 9.4], [8.444, 2.309, 6.067], [2.613, 6.557, 23.771], [9.651, 0.17, 20.166], [2.609, 1.308, 23.774], [2.414, 0.364, 20.147], [6.111, 8.997, 23.83], [7.029, 2.234, 15.326], [4.358, 1.347, 21.82], [8.029, 10.256, 18.135], [9.611, 5.186, 22.3], [4.361, 2.6, 23.404], [0.862, 7.849, 23.401], [7.988, 6.698, 15.77], [7.86, 7.85, 23.401], [1.291, 7.89, 14.385], [1.431, 6.629, 15.984], [7.432, 7.525, 17.573], [7.86, 1.35, 21.819], [0.861, 2.599, 23.402], [6.282, 9.17, 18.376], [2.612, 8.997, 23.833], [9.426, 7.853, 19.561], [0.862, 4.071, 22.013], [0.857, 1.348, 21.818], [2.611, 3.748, 23.831], [9.61, 6.554, 23.772], [7.858, 6.599, 21.817], [3.318, 0.794, 17.287], [1.728, 1.741, 16.36], [6.109, 6.556, 23.772], [9.611, 3.745, 23.825], [2.62, 3.477, 16.858], [2.613, 10.436, 22.305], [0.806, 6.787, 19.739], [6.111, 1.307, 23.774], [6.111, 5.186, 22.301], [3.911, 7.376, 12.075], [6.24, 10.43, 20.025], [10.143, 4.177, 18.288], [7.822, 1.155, 19.616], [7.86, 9.322, 22.014], [6.111, 10.436, 22.304], [9.612, 8.994, 23.825], [6.112, 3.748, 23.828], [4.496, 6.648, 19.749], [4.359, 6.597, 21.815], [9.717, 5.357, 20.103], [1.275, 8.58, 19.079], [0.869, 5.909, 17.931], [6.33, 7.708, 19.855], [4.361, 4.07, 22.014], [4.36, 7.848, 23.402], [5.376, 10.017, 16.676], [1.207, 3.351, 19.175], [7.861, 2.6, 23.402], [7.95, 6.558, 19.568], [6.284, 4.161, 18.22], [4.361, 9.32, 22.015], [2.633, 5.98, 20.176], [0.721, 1.576, 19.766], [2.752, 9.776, 18.524], [9.612, 10.435, 22.302], [0.865, 9.322, 22.015], [2.611, 5.185, 22.301], [7.86, 4.072, 22.013], [6.489, 2.265, 18.446], [3.992, 1.347, 14.86], [6.17, 5.184, 20.049], [4.233, 8.474, 18.902], [7.293, 4.898, 15.306], [9.611, 1.303, 23.774], [0.86, 6.596, 21.817], [9.28, 2.56, 19.224], [10.488, 3.061, 16.558], [9.95, 5.631, 15.851], [1.425, 2.583, 14.468], [5.444, 1.647, 16.271], [2.802, 8.573, 16.661], [10.222, 1.756, 11.933], [9.921, 9.437, 18.431], [4.427, 5.229, 18.252], [3.595, 9.865, 15.536], [4.103, 4.227, 12.596], [0.794, 0.579, 17.948], [9.516, 4.178, 11.209], [3.271, 5.889, 16.06], [3.176, 2.475, 13.042], [10.478, 9.056, 14.868], [0.128, 3.974, 14.822], [10.475, 8.515, 16.66], [9.026, 3.525, 13.995], [9.912, 0.21, 14.063], [8.082, 5.013, 18.086], [4.253, 8.934, 14.114], [1.733, 10.472, 15.266], [2.219, 5.518, 12.076], [5.522, 7.702, 13.177]]}, "structure_after_r2SCAN": {"cell_angstrom": [10.5, 10.5, 29.0], "elements": "O O O O Si O O Si O O O Si O O Si O O Si O O O O O O O O O O Si O Si O Si O O Si O Si O O O O Si O Si O O Si O O Si Si Si O O Si O O O O O Si Si O Si Si O Si Si Si O O O O O O O O O O Hf Hf Hf Hf Hf O Hf O O Hf Hf O O O O O O O O Hf O O O Hf Hf O Hf O O Hf Hf O Hf O O Hf O O O O O O Hf O O Hf Hf Hf O O Hf Hf Hf O Hf O O O O O O O O O O O O Sc O O Sc O Nb O O O O Sc Nb Nb O O O O O O Sc Nb", "tags": "010000101011000010001100101101100111011101101010101010001111111000110110212121212221211122121222221122121221111222212111122112112111222211111221111111111111111111111111", "positions_angstrom": [[1.927, 1.31, 7.563], [6.55, 8.851, 11.86], [3.949, 4.829, 5.792], [0.362, 1.265, 5.442], [1.901, 1.433, 5.93], [4.692, 8.739, 5.308], [6.788, 7.44, 14.58], [2.369, 4.428, 5.922], [1.533, 3.658, 11.871], [0.579, 6.617, 7.365], [0.384, 6.342, 11.782], [7.742, 3.594, 14.39], [9.398, 4.539, 7.143], [5.057, 4.369, 7.992], [8.849, 8.543, 5.987], [2.846, 0.21, 5.415], [0.698, 9.75, 12.074], [0.757, 1.27, 8.679], [10.086, 7.746, 5.266], [2.122, 8.178, 5.786], [8.688, 10.203, 12.076], [5.483, 3.724, 16.188], [7.41, 8.107, 5.354], [7.438, 3.297, 8.368], [6.188, 4.268, 10.523], [5.612, 6.641, 6.601], [4.805, 7.833, 9.374], [2.521, 8.584, 10.515], [5.364, 5.053, 6.561], [2.963, 5.99, 10.197], [5.867, 4.488, 12.091], [6.166, 9.104, 7.426], [8.04, 3.655, 6.891], [6.759, 3.575, 13.102], [0.341, 5.269, 9.436], [8.986, 8.147, 9.188], [9.86, 1.13, 7.875], [10.058, 0.384, 12.49], [4.094, 1.376, 11.629], [0.57, 2.636, 9.545], [2.357, 2.89, 5.368], [7.928, 9.278, 9.718], [4.203, 4.706, 16.498], [6.804, 4.389, 6.08], [0.213, 3.127, 11.047], [1.598, 4.3, 7.377], [4.913, 10.295, 9.653], [5.981, 8.136, 6.118], [6.689, 0.879, 11.024], [1.528, 5.65, 5.167], [5.166, 1.131, 10.475], [9.491, 1.085, 6.287], [5.989, 3.593, 9.064], [8.904, 10.156, 5.836], [3.611, 9.394, 7.614], [0.962, 7.053, 5.848], [9.42, 8.093, 14.292], [10.463, 8.529, 9.718], [8.747, 6.708, 9.97], [1.219, 0.202, 9.757], [1.871, 5.296, 14.12], [7.461, 9.969, 11.102], [3.647, 7.405, 10.426], [8.875, 8.168, 7.561], [4.966, 9.235, 8.504], [0.256, 5.11, 7.881], [6.376, 5.989, 12.401], [9.908, 5.742, 10.663], [3.306, 9.262, 6.014], [1.114, 9.305, 10.523], [5.162, 2.254, 9.34], [8.444, 2.309, 6.067], [3.183, 6.648, 23.461], [10.177, 0.24, 19.863], [3.179, 1.399, 23.464], [2.972, 0.432, 19.853], [6.681, 9.088, 23.52], [7.51, 2.246, 15.222], [4.928, 1.438, 21.51], [8.546, 10.375, 17.838], [10.181, 5.277, 21.99], [4.931, 2.692, 23.094], [1.432, 7.94, 23.091], [8.459, 6.807, 15.515], [8.43, 7.941, 23.091], [1.775, 7.946, 14.087], [1.916, 6.724, 15.694], [7.965, 7.644, 17.273], [8.43, 1.441, 21.509], [1.431, 2.69, 23.092], [6.806, 9.271, 18.112], [3.182, 9.089, 23.523], [9.982, 7.918, 19.252], [1.432, 4.162, 21.703], [1.427, 1.44, 21.508], [3.181, 3.84, 23.521], [10.18, 6.645, 23.462], [8.428, 6.69, 21.507], [3.748, 0.948, 17.036], [2.113, 1.874, 16.185], [6.679, 6.647, 23.462], [10.181, 3.836, 23.515], [2.982, 3.688, 16.451], [3.183, 10.527, 21.995], [1.379, 6.886, 19.436], [6.681, 1.398, 23.464], [6.681, 5.277, 21.991], [4.098, 7.23, 12.026], [6.781, 10.563, 19.729], [10.684, 4.258, 18.057], [8.357, 1.288, 19.29], [8.43, 9.414, 21.704], [6.681, 10.527, 21.994], [10.182, 9.085, 23.515], [6.682, 3.839, 23.518], [5.073, 6.688, 19.426], [4.929, 6.688, 21.505], [10.314, 5.444, 19.835], [1.816, 8.684, 18.799], [1.39, 5.988, 17.636], [6.891, 7.815, 19.57], [4.931, 4.162, 21.704], [4.93, 7.939, 23.092], [5.789, 10.105, 16.484], [1.807, 3.325, 18.752], [8.431, 2.692, 23.092], [8.495, 6.631, 19.294], [6.867, 4.326, 17.666], [4.931, 9.412, 21.705], [3.202, 6.035, 19.857], [1.264, 1.621, 19.48], [3.318, 9.836, 18.24], [10.182, 10.527, 21.992], [1.435, 9.413, 21.705], [3.181, 5.276, 21.991], [8.43, 4.163, 21.703], [7.061, 2.47, 18.13], [4.419, 1.415, 14.624], [6.728, 5.287, 19.65], [4.776, 8.529, 18.632], [7.63, 4.897, 15.436], [10.181, 1.395, 23.464], [1.43, 6.688, 21.507], [9.853, 2.676, 19.042], [10.838, 3.184, 16.293], [10.384, 5.744, 15.528], [1.731, 2.59, 14.283], [5.864, 1.682, 16.093], [3.25, 8.695, 16.418], [10.22, 1.809, 11.845], [10.429, 9.504, 18.124], [4.979, 5.344, 17.849], [3.977, 9.999, 15.254], [4.298, 4.238, 12.492], [1.247, 0.635, 17.668], [9.476, 4.213, 11.127], [3.802, 6.047, 15.709], [3.4, 2.526, 12.992], [10.941, 9.135, 14.565], [0.486, 4.067, 14.557], [10.986, 8.549, 16.349], [9.293, 3.74, 13.838], [10.168, 0.358, 14.098], [8.71, 5.137, 17.834], [4.593, 8.98, 13.892], [2.14, 10.585, 15.009], [2.264, 5.583, 11.984], [5.77, 7.667, 13.012]]}, "run_times": ["melt and quench of 2 cells with the learned potential PET-MAD, 64 runs (168 atoms): 2,104 to 5,550 s each on 4 vCPUs (AMD EPYC, Intel Xeon).", "r²SCAN relaxation, 128 runs (168 atoms): 101 to 1,248 s each on 16 vCPUs (AMD EPYC, Intel Xeon).", "HSE06 single point, 4 runs (168 atoms): 422 to 907 s each on 16 vCPUs (AMD EPYC, Intel Xeon)."]}